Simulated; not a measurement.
{"formula": "ZnSnAs2", "space_group": "P-4m2", "property": "lattice thermal conductivity", "of": {"temperature_K": 300}, "method": {"name": "the phonons' Boltzmann equation with three-phonon, four-phonon and isotope scattering, and wave-like tunnelling between branches, on forces from r²SCAN+rVV10", "program": "The DFT code, phono3py 4.13 and FourPhonon 1.3, with our own scripts for the force constants", "known_error": "In our test of r²SCAN near 300 K on 44 crystals that are bonded in three dimensions, it lay typically 13% above single crystals' measured values and 50% above polycrystals', and one in ten was off by a factor of 2."}, "notes": ["The crystal is taken as perfectly ordered, and any mixing of its elements on one kind of site, as in a solid solution, would usually lower the conductivity, and greatly if their masses differ widely.", "The conductivity is a mean over directions, for the perfect lattice as it is at 0 K, whether or not that survives to this temperature.", "The force constants were fitted to the forces in 128 randomly displaced supercells, without the long-range forces of Born charges, for which the crystal's gap in r²SCAN+rVV10 is too narrow.", "The strongest bonds set the cubic forces' share, which says little of a loosely held atom.", "The carriers' medians are weighted by the heat that each mode carries, and that of the free path needn't be the product of the other two. These medians follow whichever modes still carry the heat, so more scattering can raise them.", "Branches are counted from the lowest at each wavevector.", "The phonons' mesh has 3,757 wavevectors, and a listed mode's share of the heat is that of all its equivalent wavevectors together. The modes nearest Γ also stand for the longer waves that the mesh misses, so their shares, and those of the lowest frequencies, depend on the mesh.", "The grains' walls are taken to scatter every phonon. The values by axis within one grain have the bulk crystal's tunnelling.", "Wavevectors q are in the reciprocal axes of the conventional cell.", "The values leave out spin–orbit coupling.", "The remaining notes are on the crystal's structure and ground state.", "The ground state's two gaps alone don't show whether spin–orbit coupling has inverted the bands."], "caution": "The crystal's structure or ground state is in some doubt; see the notes after the results.", "structure": {"cell": {"a": 4.143, "c": 5.81}, "sites": [["Zn", "1a", 0, 0, 0], ["Sn", "1c", 0.5, 0.5, 0.5], ["As", "2g", 0, 0.5, 0.2244]], "relaxed_in": "r²SCAN+rVV10", "starting_structure": "a calculated one from the Materials Project"}, "values": {"conductivity_W_per_m_K": 21, "conductivity_by_axis_W_per_m_K": {"a": 22, "b": 22, "c": 19}, "isotopically_pure_conductivity_W_per_m_K": 22, "conductivity_in_100_nm_grains_W_per_m_K": 8.2, "conductivity_by_axis_within_one_100_nm_grain_W_per_m_K": {"a": 8.9, "b": 8.9, "c": 6.9}, "frequency_below_which_heat_is_carried_in_100_nm_grains_cm-1": {"50%": 61, "90%": 125}, "percent_of_heat_by_the_lowest_three_branches_in_100_nm_grains": 65, "lattice_thermal_diffusivity_mm2_per_s": 14, "isochoric_heat_capacity_MJ_per_m3_K": 1.57, "heat_carriers": {"median_free_path_nm": 230, "median_speed_km_per_s": 2.4, "median_lifetime_ps": 93, "percent_of_heat_capacity_that_carries_half_the_heat": 1.2}, "frequency_below_which_heat_is_carried_cm-1": {"50%": 43, "90%": 95}, "percent_of_heat_by_frequency_cm-1": {"0 to 20": 13, "20 to 40": 33, "40 to 60": 28, "60 to 80": 11, "80 to 100": 5, "100 to 120": 4, "over 120": 5}, "percent_of_heat_by_branch": {"1": 29, "2": 26, "3": 27, "4": 5, "5": 10, "6": 1, "7 to 12": 2}, "modes_that_carry_the_most_heat": [{"branch": 3, "at": "q = (1/17, 0, 1/13)", "equivalent_wavevectors": 8, "frequency_cm-1": 31, "speed_km_per_s": 4.7, "lifetime_ps": 230, "percent_of_heat": 3.4}, {"branch": 3, "at": "q = (1/17, 0, 0)", "equivalent_wavevectors": 4, "frequency_cm-1": 22, "speed_km_per_s": 4.6, "lifetime_ps": 390, "percent_of_heat": 3.4}, {"branch": 3, "at": "q = (1/17, 1/17, 0)", "equivalent_wavevectors": 4, "frequency_cm-1": 28, "speed_km_per_s": 4.2, "lifetime_ps": 450, "percent_of_heat": 2.7}, {"branch": 3, "at": "q = (1/17, 1/17, 1/13)", "equivalent_wavevectors": 8, "frequency_cm-1": 36, "speed_km_per_s": 4.4, "lifetime_ps": 210, "percent_of_heat": 2.4}, {"branch": 3, "at": "q = (0, 0, 1/13)", "equivalent_wavevectors": 2, "frequency_cm-1": 18, "speed_km_per_s": 4.2, "lifetime_ps": 560, "percent_of_heat": 1.8}, {"branch": 1, "at": "q = (1/17, 0, 0)", "equivalent_wavevectors": 4, "frequency_cm-1": 9, "speed_km_per_s": 2.0, "lifetime_ps": 1100, "percent_of_heat": 1.8}, {"branch": 2, "at": "q = (1/17, 0, 1/13)", "equivalent_wavevectors": 8, "frequency_cm-1": 15, "speed_km_per_s": 2.3, "lifetime_ps": 470, "percent_of_heat": 1.7}, {"branch": 1, "at": "q = (1/17, 0, 1/13)", "equivalent_wavevectors": 8, "frequency_cm-1": 14, "speed_km_per_s": 2.1, "lifetime_ps": 530, "percent_of_heat": 1.6}], "heat_capacity_weighted_anharmonic_linewidth_percent_of_frequency": 1.1, "cubic_forces_at_classical_thermal_displacements_percent_of_harmonic": 17, "four_phonon_percent_of_heat_carrying_phonons_scattering": 13, "tunnelling_percent_of_conductivity": 0}, "measured": ["Measured on ZnSnAs2 (I-42d): thermal conductivity 5.6 W/(m K) (polycrystal, 300 K, flash thermal diffusivity).", "Measured on ZnSnAs2 (I-42d): thermal conductivity 7.4 W/(m K) (298 K).", "Measured on ZnSnAs2 (chalcopyrite, I-42d): thermal conductivity 15 W/(m K) (300 K)."], "ground_state": {"method": "r²SCAN+rVV10", "program": "dft", "energy_above_hull_meV_per_atom": 0, "magnetic_order": "none"}, "notes_on_the_results": {"notes": ["The conductivity would be 16% higher without four-phonon scattering, and 3% lower in the relaxation-time approximation.", "Our own correction for the longest sound waves, which phono3py's mesh samples poorly, gives 10% of the conductivity.", "By the fitted force constants, the lowest optical mode at Γ is 61 cm⁻¹, moving the atoms mostly perpendicular to c, with 39% of its kinetic energy on As, 33% on Zn and 29% on Sn; and the lowest mode of the waves that double the cell, at R, is 45 cm⁻¹, with 43% of its kinetic energy on As, 43% on Sn and 13% on Zn.", "A separate calculation of its harmonic spectrum, by frozen waves, found no imaginary mode at its own wavevectors.", "The remaining notes are on the crystal's structure and ground state.", "In r²SCAN+rVV10, a gap as narrow as this crystal's is often half the real one, or less."]}, "run_times": {"this_property": ["Drawing of randomly displaced supercells: 1 s on 4 vCPUs (AMD EPYC).", "r²SCAN+rVV10 single point, 130 runs: from 8 s (16 atoms, 45 k-points) to 43 s (32 atoms, 4×4×4 k-mesh) on 16 vCPUs (AMD EPYC), summing to 45 min.", "r²SCAN+rVV10 single point, 2 runs (16 atoms, 3×3×3 k-mesh): 23 to 24 s each on 4 vCPUs (AMD EPYC).", "phono3py and FourPhonon, phonon Boltzmann transport with three-phonon scattering and randomly sampled four-phonon processes, after a fit of force constants to given forces (4 atoms, 3,757 three-phonon q-points): 3.6 min on 16 vCPUs (AMD EPYC).", "Together these used 13 vCPU-hours."]}}